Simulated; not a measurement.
{"formula": "Sr2Hf3O8", "space_group": "C2/m", "property": "point defect", "of": {"defect": "La on Sr's site"}, "method": {"name": "HSE06 supercell at one k-point, with the atoms held where r²SCAN left them after a search in PBEsol, and corrected for its size", "program": "VASP 6.6.1, with our DFT code for the band gap and the permittivities, and pydefect 0.10.1 for the correction"}, "notes": ["Charges from +1 to −1 were calculated, in a supercell of 65 atoms whose images lie 9.9 Å apart. There, at one mean-value k-point, away from Γ, VASP relaxed ten defect structures with PBEsol, and then, with r²SCAN, the best at each charge that the defect held. A relaxation stops, often at its first step in the second functional, once it is predicted to gain under 4 meV more in the first or 8 meV in the second, and that gain is counted. One that runs out of steps may have up to 50 meV left. The size correction (after Kumagai and Oba) uses a static permittivity of 9.4 to 17.6 by axis.", "Only the nearest neighbours are listed, so longer bonds may be left out.", "The remaining notes are on the crystal's structure and ground state.", "The gap in r²SCAN is typically 20 to 30% too narrow, by our tests."], "caution": "Some of these results are doubtful; see the notes after them.", "values": {"host_band_gap_eV": 5.95, "stable_charges": [1, 0], "further_charges_may_be_stable": true, "transition_levels": [{"charges": "+1/0", "above_valence_band_eV": null, "below_conduction_band_eV": null}]}, "structure": {"cell": {"a": 11.859, "b": 6.515, "c": 5.451, "beta": 110.71}, "sites": [["Sr", "4i", 0.2798, 0, 0.8409], ["Hf", "2a", 0, 0, 0], ["Hf", "4h", 0, 0.2629, 0.5], ["O", "4i", 0.0961, 0, 0.4071], ["O", "4i", 0.3969, 0, 0.5445], ["O", "8j", 0.1027, 0.2169, 0.8912]], "relaxed_in": "r²SCAN", "starting_structure": "a calculated one from the Alexandria database"}, "ground_state": {"method": "r²SCAN", "program": "our DFT code", "energy_above_hull_meV_per_atom": 69, "magnetic_order": "none"}, "notes_on_the_results": {"notes": ["VASP then ran HSE06 on two of the defect's structures and on the perfect cell, with the atoms held. Those are the states that were stable in r²SCAN or might become so, with any other spin that lay lowest in PBEsol but that neither of the two could hold, and the hybrid hasn't tested any other charge. The valence-band top is the perfect cell's highest level, moved by r²SCAN's step from its k-point to the true top, and the gap of 6.0 eV is HSE06's by our DFT code. These values leave out spin–orbit coupling, which hardly changes the ground state's gap.", "As the Fermi level rises through the gap, the defect's charge goes from +1 to 0. (+1/0) isn't settled: at a charge of 0, the study in r²SCAN, with self-interaction taken out, traps its electron, and the hybrid binds it less than that study does, and by under 0.6 eV if at all, on a structure from that study. It isn't known whether the defect can turn negative.", "Counting from the valence-band top, the study from r²SCAN's energies, in the same gap, has (+1/0) at 5.29 eV. That study's energy at a charge of 0 isn't plain r²SCAN's, whose self-interaction tends to spread a carrier. The trapped electron's energy is taken from its orbital, as calculated in the same structure without that carrier.", "At a charge of +1, it has 6 O at 2.39 to 2.55 Å, where Sr had 6 O at 2.46 to 2.63 Å.", "With self-interaction taken out, the study in r²SCAN traps an electron 0.67 eV from the conduction-band bottom, at a charge of 0. Methods can differ by half an eV or more on such a carrier, even on one structure.", "Where La has a partly filled d or f shell, its levels are less sure, since its structures and spins come from semilocal functionals, and a hybrid too can misplace such a shell. At a charge of −1 the extra electrons spread widely from each of the search's usual starting structures that settled in PBEsol, whose conduction band lies too low. So four distorted starting structures were relaxed again at a k-point where that band lies 0.18 eV higher. None gave a settled structure with those electrons localised in the gap. A DX centre isn't ruled out.", "These further numbers aren't settled. A state at a charge of 0 isn't counted, since a carrier is bound less than in r²SCAN with its self-interaction taken out. If it is counted, then by HSE06's own states, at +1 and 0, (+1/0) lies 0.22 eV below the conduction-band bottom.", "No starting structure put a second electron into the first one's distortion, so a state with two may lie lower than any here, which would deepen its level or add one.", "HSE06 often makes so wide a gap too narrow, by a few tenths of an eV or, in the widest, by over 2 eV, so levels may lie further from one edge or both than is given, and one just inside the true gap may be missed."], "on_the_method": {"known_error": "Twenty donors' levels were 0.13 eV from measured ones on average, but the eight deeper than 0.1 eV were 0.3 off and the worst 1.2."}}, "run_times": {"this_property": ["Our DFT code, r²SCAN single point (13 atoms, 48 k-points): 8 s on 4 vCPUs (Intel Xeon 6975P-C).", "Our DFT code, HSE06 single point with band energies (13 atoms, 30 k-points, bands at 5 k-points): 40 s on 16 vCPUs (AMD EPYC).", "Our DFT code, r²SCAN single point with band energies (13 atoms, 135 k-points, bands at 4 k-points): 20 s on 4 vCPUs (Intel Xeon 6975P-C).", "Our DFT code, r²SCAN DFPT Γ-point phonons, permittivity and Born charges with their ground state (13 atoms, 48 k-points, further k-points of its own for the field's response): 5 s on one H100 GPU.", "pydefect, finite-size charge corrections, 18 runs: 2 to 3 s each on 4 vCPUs (AMD EPYC), summing to 49 s.", "Its runs, timed or not, include those on the perfect crystal, and the semilocal search for the defect's structures."]}}